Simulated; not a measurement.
{"formula": "Li2ZnSiTe4", "space_group": "I-4", "property": "effective masses", "method": {"name": "r²SCAN+rVV10 without spin–orbit coupling or phonons, as the bare bands' conductivity masses, averaged over each edge's carriers at 300 K", "program": "The DFT code and BoltzTraP2 26.3.1", "known_error": "In our tests against HSE06 with spin–orbit coupling, r²SCAN's mean masses were 8% off for the electrons of 12 semiconductors and 13% off for the holes of nine, which were mostly too light."}, "notes": ["A carrier's mass is the harmonic mean over directions.", "The distance to the next band is the least at one k-point, among the states within 0.1 eV of the edge.", "Spin–orbit coupling on its heavy atoms can change the masses markedly.", "Coordinates of k are in the reciprocal axes of the conventional cell.", "The remaining notes are on the crystal's structure and ground state.", "The gap in r²SCAN+rVV10 is typically 20 to 30% too narrow, by our tests.", "With spin–orbit coupling a gap in r²SCAN+rVV10 is usually too narrow, so it needn't be nearer the real one than the gap without."], "values": {"electron_mass_mₑ": 0.77, "electron_masses_by_direction_mₑ": {"in the ab plane": 0.87, "along c": 0.62}, "electron_density_of_states_mass_mₑ": 0.77, "effective_density_of_conduction_states_at_300_K_per_cm3": 1.7e+19, "conduction_bottom_at": "zone-boundary point k = (0, 0, 1)", "distance_to_the_next_conduction_band_eV": 0.83, "hole_mass_mₑ": 0.61, "hole_masses_by_direction_mₑ": {"in the ab plane": 0.7, "along c": 0.49}, "hole_density_of_states_mass_mₑ": 0.6, "effective_density_of_valence_states_at_300_K_per_cm3": 1.2e+19, "valence_top_at": "Γ", "distance_to_the_next_valence_band_eV": 0.12}, "structure": {"cell": {"a": 6.333, "c": 11.489}, "sites": [["Li", "2a", 0, 0, 0], ["Li", "2c", 0, 0.5, 0.25], ["Zn", "2b", 0, 0, 0.5], ["Si", "2d", 0, 0.5, 0.75], ["Te", "8g", 0.227, 0.2631, 0.6258]], "relaxed_in": "r²SCAN+rVV10", "starting_structure": "a calculated one from the Alexandria database"}, "ground_state": {"method": "r²SCAN+rVV10", "program": "dft", "energy_above_hull_meV_per_atom": 3, "magnetic_order": "none"}, "run_times": {"this_property": ["r²SCAN+rVV10 single point with band energies (8 atoms, 36 k-points, bands at 39 k-points): 12 s on 4 vCPUs (AMD EPYC).", "r²SCAN+rVV10 single point with band energies, 5 runs (8 atoms, 36 k-points): from 9 s to 17 s (both of those: bands at 320 k-points) on 16 vCPUs (AMD EPYC), summing to 57 s.", "BoltzTraP2, band interpolation and Boltzmann transport (8 atoms, 4 bands, 753 irreducible k-points): 21 s on 4 vCPUs (Intel Xeon).", "Together these used 17 vCPU-minutes."]}}